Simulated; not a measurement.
{"fragment": "CH3OH", "formula": "CH4O", "covered_by": "PhMe*, 2 in the cell, or 1.1 a nm²", "abbreviations": {"PhMe": "toluene, C7H8"}, "face": "Mo(110)", "about": "Part of a network of reactions for the thermal atomic layer deposition of Mo on itself. The slab was cut from the crystal at rev-vdW-DF2's lattice (a = 3.149 Å), and is 6.7 Å thick, with its lowest 50% of atoms held. In rev-vdW-DF2's tests of this slab with Cl, CO and an adatom, a finer k-mesh than the energies' moved an energy of adsorption by up to 0.03 eV (1.5%), a wider cell (where the site was the same) by 0.02 eV (0.8%), and more held layers by 0.02 eV (0.9%), where the percentages are of those energies' mean size. ", "method": "Plane-wave PAW DFT in our DFT code. rev-vdW-DF2 made the structures and vibrations, from starts that learned potentials proposed, and r²SCAN+rVV10, optB88-vdW and RPBE are single points on those structures. optB88-vdW is close kin to rev-vdW-DF2, so their agreement shows little. RPBE has no dispersion, so it binds large fragments too weakly, to the slab and to each other. A star marks what is adsorbed. Energies are electronic, with no zero-point energy unless they say so. PET-MAD ran with D3 dispersion. The slab is Mo100, with its lowest 50 atoms held, in a cell of 1.75 nm² by 25 Å, with a dipole correction. Its k-mesh is 2×2 shifted for structures and 3×3 for energies, which are extrapolated from a Gaussian smearing of 0.2 eV. Each energy had a search for lower electronic states. rev-vdW-DF2's also tested for a magnet, and the other methods have spin only where it found one. In a bond or a structure the slab's atoms are marked (s) and the layer's (l), and z is from the slab's highest atom under the layer alone. Atoms count as bonded within 1.22 times the sum of their covalent radii plus 0.1 Å, and hollows of different stacking aren't told apart. Wavenumbers are with the slab held still, so by the reduced mass the stretch of a bond to one of its atoms is too low, by up to about half where that atom is much the lighter. The layer is held still too, so the stretch of a heavy atom's bond to one of its light atoms can be several times too low. The layer's copies are spectators, and whatever the equation names is added to them. Every structure has that same count, which stay whole on the slab but are arranged anew, and its energy is taken against the layer alone, as its own search arranged it, which needn't be the lowest way. What is added can squeeze the spectators into the rest of a small cell, which can cost more than on a wide face at this coverage. Only a metal atom that is added, bare or in a complex, may bond to spectators, and not if one of its ligands is their like. Any other bond to one counts as another species, and so as another step. Whether such a layer would form, or last at a process's temperature, isn't tested here.", "the_layer_alone_in_rev-vdW-DF2": {"copies_by_their_bonds": {"C to 1 Mo (×3); C to 2 Mo (×2); C to 3 Mo": 2}}, "known_errors": ["Against 9 binding energies of H, O and small molecules on Ru, Rh and Ir, derived from measurements, the mean absolute error was 0.33 eV (29% of the mean size) in rev-vdW-DF2, 0.49 (43%) in r²SCAN+rVV10, 0.33 (29%) in optB88-vdW and 0.29 (25%) in RPBE. In rev-vdW-DF2, all of them were too strong. RPBE's error is mostly that of NH₃ and two alkanes, which it binds too weakly or not at all. In rev-vdW-DF2, 7 differences between them of over 0.2 eV (0.61 on average) were 25% off, and 100% had the right sign. So rev-vdW-DF2 missed our pass mark (0.2 eV and 25%, with differences under 50% off and 85% right in sign). Trends between faces are barely tested. No measured case had a halogen, a precursor or a large ligand, or was on Mo or a compound.", "That check is of clean faces. Among spectators only two values were checked, water's binding among O on Ru and CO's barrier to burning among O on Rh (with 0.44 of a layer, against the measured 0.5), and the mean absolute error was 0.18 eV (20% of the mean size) in rev-vdW-DF2, 0.33 (37%) in r²SCAN+rVV10, 0.18 (21%) in optB88-vdW and 0.27 (30%) in RPBE. These are too few for a pass.", "A lower arrangement may exist. A fragment that is no step's reactant has seldom had such a start.", "Of 161 random states and tops on covered faces, a search twice as long from another seed found one lower by over 0.1 eV for 29 (18%), by 1.12 eV at most, and only a higher one for 25. It found one for 1 of the 2 that had none.", "In 14 random cases with no spin in the narrower cells, VASP's r²SCAN+rVV10 gave the saddles' heights over their two ends within 0.008 eV of this program's on average (1.0% of their mean size), and 0.04 eV at worst."], "search": "The learned potential PET-MAD relaxed 73 starts, and then 32 changes to the lowest. Another learned potential relaxed the lowest again. DFT relaxed 4 of the proposed structures.", "reaction": "CH3OH(g) → CH3OH*", "its_energy_eV": {"covered": {"rev-vdW-DF2": -0.75, "r²SCAN+rVV10": -0.85, "optB88-vdW": -0.79, "RPBE": -0.15, "range": "0.70 eV, 110% of their mean size (0.10 eV without RPBE)", "signs": "agree"}, "clean": {"rev-vdW-DF2": -0.84, "r²SCAN+rVV10": -0.96, "optB88-vdW": -0.87, "RPBE": -0.27}}, "rise_from_the_clean_face_eV": {"rev-vdW-DF2": 0.09, "r²SCAN+rVV10": 0.11, "optB88-vdW": 0.08, "RPBE": 0.12, "range": "0.04 eV, of values near zero (0.03 eV without RPBE)", "signs": "agree"}, "in_rev-vdW-DF2": {"bonded": "O to 1 Mo", "bonded_on_the_clean_face": "O to 1 Mo", "bonds_to_the_slab_Å": {"O5–Mo(s)": [2.3]}, "own_bonds_Å": {"C1–H2": 1.1, "C1–H3": 1.1, "C1–H4": 1.1, "C1–O5": 1.45, "O5–H6": 0.99}, "bader_charge_e": -0.06, "bader_charges_e": {"C1": 0.43, "H2": 0.02, "H3": 0.02, "H4": 0.03, "O5": -1.11, "H6": 0.54}, "work_function_eV": {"the_layer_alone": 3.99, "with_it": 3.71}, "wavenumbers_cm-1": "56 73 93 147 174 247 477 947 1029 1124 1274 1402 1424 1439 2923 3000 3047 3395", "to_the_nearest_spectators_Å": ["H4–H(l) 2.51", "O5–H(l) 2.91"], "structure_Å": "C1 0.00 0.00 3.17; H2 0.05 0.39 4.20; H3 0.94 -0.52 2.91; H4 -0.84 -0.69 3.07; O5 -0.25 1.09 2.26; H6 0.50 1.73 2.27; Mo(s) -0.41 0.93 -0.03; H(l) -3.03 -1.92 2.82; H(l) -1.59 3.67 2.14"}, "notes": ["Some of the clean face's values are from a cell of another width."], "run_times": ["a search for a fragment's layers with the learned potential PET-MAD (175 atoms): 1,630 s on 16 vCPUs (AMD EPYC).", "anneals by molecular dynamics, and relaxations with a learned potential, and not DFT (130 atoms): 56 s on one shared H100.", "relaxations with a learned potential, and not DFT, 2 runs (130 to 136 atoms): 2 s each on one shared H100.", "rev-vdW-DF2 relaxation of a slab in our DFT code, 8 runs (130 to 136 atoms): 280 to 1,160 s each on 16 vCPUs (AMD EPYC, Intel Xeon).", "rev-vdW-DF2 single point on a slab in our DFT code, with a search for lower electronic states, 3 runs (130 to 136 atoms): 67 to 724 s each on 16 vCPUs (AMD EPYC).", "a search for a fragment's poses with the learned potential PET-MAD (106 atoms): 229 s on 16 vCPUs (AMD EPYC).", "a search for a fragment's poses among spectators with the learned potential PET-MAD (136 atoms): 488 s on 16 vCPUs (Intel Xeon).", "r²SCAN+rVV10 single point on a slab in our DFT code, with a search for lower electronic states, 2 runs (130 to 136 atoms): 367 to 773 s each on 16 vCPUs (AMD EPYC, Intel Xeon).", "optB88-vdW single point on a slab in our DFT code, with a search for lower electronic states, 2 runs (130 to 136 atoms): 108 to 124 s each on 16 vCPUs (AMD EPYC).", "RPBE single point on a slab in our DFT code, with a search for lower electronic states, 2 runs (130 to 136 atoms): 120 to 131 s each on 16 vCPUs (Intel Xeon).", "rev-vdW-DF2 force constants of an adsorbate by finite differences in our DFT code (136 atoms): 1,855 s on 16 vCPUs (Intel Xeon)."]}